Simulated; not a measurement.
{"formula": "CdPdF6", "space_group": "R-3", "property": "point defect", "of": {"defect": "O on F's site"}, "method": {"name": "HSE06 supercell at one k-point, with the atoms held where r²SCAN left them after a search in PBEsol, and corrected for its size", "program": "VASP 6.6.1, with our DFT code for the band gap and the permittivities, and pydefect 0.10.1 for the correction"}, "notes": ["Charges from +1 to −1 were calculated, in a supercell of 64 atoms whose images lie 10.2 Å apart. There, at one mean-value k-point, away from Γ, VASP relaxed eleven defect structures with PBEsol, and then, with r²SCAN, the best at each charge that the defect held. A relaxation stops, often at its first step in the second functional, once it is predicted to gain under 4 meV more in the first or 8 meV in the second, and that gain is counted. One that runs out of steps may have up to 50 meV left. The size correction (after Kumagai and Oba) uses a static permittivity of 5.4 to 6.2 by axis.", "Each charge's spin was chosen at a k-point that splits degenerate levels, and in PBEsol unless another came close there, so a higher one may be the true one. Only the nearest neighbours are listed, so longer bonds may be left out.", "The remaining notes are on the crystal's structure and ground state.", "In our tests on compounds of Rh, Ir, Pd, Pt or Au with oxygen or a halogen, the gap in r²SCAN was typically 30 to 50% narrower than HSE06's, which may itself be too wide."], "caution": "Some of these results are doubtful; see the notes after them.", "structure": {"cell": {"a": 5.085, "c": 14.476}, "sites": [["Cd", "3a", 0, 0, 0], ["Pd", "3b", 0, 0, 0.5], ["F", "18f", 0.0217, 0.3673, 0.0892]], "relaxed_in": "r²SCAN", "starting_structure": "a calculated one from the Materials Project"}, "values": {"host_band_gap_eV": 4.08, "stable_charges": [1, 0, -1], "transition_levels": [{"charges": "+1/0", "above_valence_band_eV": 0.6, "below_conduction_band_eV": 3.48}, {"charges": "0/-1", "above_valence_band_eV": 3.51, "below_conduction_band_eV": 0.57}]}, "ground_state": {"method": "r²SCAN", "program": "our DFT code", "energy_above_hull_meV_per_atom": 0, "magnetic_order": "none"}, "notes_on_the_results": {"notes": ["VASP then ran HSE06 on three of the defect's structures and on the perfect cell, with the atoms held. Those are the states that were stable in r²SCAN or might become so, and the hybrid hasn't tested any other charge. The valence-band top is the perfect cell's highest level, moved by r²SCAN's step from its k-point to the true top, and the gap of 4.1 eV is HSE06's by our DFT code.", "As the Fermi level rises through the gap, the defect's charge goes from +1 to 0, then −1. (+1/0) lies 0.60 eV above the valence-band top and 3.48 eV below the conduction-band bottom. (0/−1) lies 3.51 eV above the valence-band top and 0.57 eV below the conduction-band bottom.", "Counting from the valence-band top, the study from r²SCAN's energies, in the same gap, has (+1/0) at 1.21 eV; (0/−1) at 3.32 eV.", "At a charge of −1, it has 1 Pd at 1.90 Å and 1 Cd at 2.15 Å, where F had 1 Pd at 1.92 Å and 1 Cd at 2.23 Å, and lies 0.5 Å off the site. At a charge of 0, with one unpaired electron and 93% of the atoms' spin on one O, it has 1 Pd at 1.88 Å and 1 Cd at 2.27 Å, where F had 1 Pd at 1.92 Å and 1 Cd at 2.23 Å. At a charge of +1, with two unpaired electrons and 74% of the atoms' spin on one O, it has 1 Pd at 1.83 Å and 1 Cd at 2.39 Å, where F had 1 Pd at 1.92 Å and 1 Cd at 2.23 Å.", "At a charge of +1, HSE06 leaves a force of 0.8 eV/Å, net of any in the perfect cell, on an atom, so that state might gain up to some tenths of an eV by relaxing.", "In the study in r²SCAN, the last electron at a charge of −1 is bound hardly more deeply, if at all, than one that traps itself in the perfect crystal, which gains 0.93 eV with its self-interaction avoided. So it may belong or pass to the host, and that charge may not be stable. In such a compound of Pd, HSE06's gap may be too wide as well as too narrow, and the levels' depths err with it."], "on_the_method": {"known_error": "Only two deep acceptors' levels were checked, which were 0.06 and 0.13 eV deeper than measured."}}, "run_times": {"this_property": ["Our DFT code, r²SCAN single point (8 atoms, 98 k-points): 5 s on 4 vCPUs (Intel Xeon).", "Our DFT code, HSE06 single point with band energies (8 atoms, 98 k-points, bands at 1 k-point): 40 s on 16 vCPUs (Intel Xeon).", "Our DFT code, r²SCAN single point with band energies (8 atoms, 196 k-points, bands at 4 k-points): 10 s on 4 vCPUs (Intel Xeon).", "Our DFT code, r²SCAN DFPT Γ-point phonons, permittivity and Born charges with their ground state (8 atoms, 162 k-points, further k-points of its own for the field's response): 20 s on 16 vCPUs (Intel Xeon).", "pydefect, finite-size charge corrections, 11 runs: 1 to 3 s each on 4 vCPUs (AMD EPYC), summing to 20 s.", "Its runs, timed or not, include those on the perfect crystal, and the semilocal search for the defect's structures."]}}